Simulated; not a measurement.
{"formula": "Bi2MgSnO6", "space_group": "R3", "property": "piezoelectric response", "method": {"name": "r²SCAN, from the Berry phases and stresses of strained cells, the Born charges and the vibrations at Γ, at 0 K", "program": "dft", "known_error": "In our tests of r²SCAN on three crystals like wurtzite, d₃₃ was 2 to 20% from the measured one, and a soft crystal's coefficients, or those whose electrons' and atoms' parts largely cancel, can be much further off."}, "notes": ["The coefficients are the independent ones of one domain, in Voigt's notation, with x along a and y in the plane of a and b. e is for a held strain, and d for a free crystal. Both change sign in the inverted crystal.", "The values leave out spin–orbit coupling.", "The remaining notes are on the crystal's structure and ground state.", "With spin–orbit coupling a gap in r²SCAN is usually too narrow, so it needn't be nearer the real one than the gap without."], "structure": {"cell": {"a": 5.7, "c": 14.234}, "sites": [["Bi", "3a", 0, 0, 0], ["Bi", "3a", 0, 0, 0.5003], ["Mg", "3a", 0, 0, 0.2188], ["Sn", "3a", 0, 0, 0.7154], ["O", "9b", 0.1027, 0.3617, 0.2823], ["O", "9b", 0.1046, 0.7502, 0.7821]], "relaxed_in": "r²SCAN", "starting_structure": "a calculated one, made by putting other elements into a structure from the Materials Project or the Crystallography Open Database and relaxing it with the learned potential PET-OMat"}, "values": {"largest_longitudinal_e_C_per_m2": 4.36, "largest_longitudinal_d_pC_per_N": 71.8, "largest_shear_d_pC_per_N": 135, "size_of_hydrostatic_d_pC_per_N": 28.0, "largest_longitudinal_g_mV_m_per_N": 115, "largest_thickness_coupling_k2_percent": 34.6, "largest_shear_thickness_coupling_k2_percent": 49.3, "largest_clamped_film_e31f_C_per_m2": 4.88, "largest_harvesting_figure_GPa": 42.2, "e_C_per_m2": {"e11": -0.02, "e14": 0.25, "e15": 2.59, "e22": 1.71, "e31": 2.49, "e33": 2.5}, "d_pC_per_N": {"d11": 0.9, "d14": 12.0, "d15": 106, "d22": 42.3, "d31": 6.7, "d33": 14.6}, "elastic_constants_GPa": {"C11": 195, "C12": 101, "C13": 34.4, "C33": 140, "C44": 41.2, "C14": 20.9, "C15": -3.3}}, "ground_state": {"method": "r²SCAN", "program": "dft", "energy_above_hull_meV_per_atom": 31, "magnetic_order": "none"}, "notes_on_the_results": {"notes": ["The longitudinal e is largest in size along (x, y, z) = (0.00, 0.81, 0.58), at +4.36 C/m². Of that, −0.06 comes from the electrons with the atoms held, and +4.42 from the atoms' shifts.", "A plate's most nearly longitudinal thickness vibration has a coupling k² of up to 34.6%, with the plate's normal along (x, y, z) = (0.00, 0.71, 0.71). Along it, the static permittivity with the cell held is 31.6, and the stiffness against stretching is 121 GPa. A shear thickness vibration's k² is up to 49.3%, with the normal along (x, y, z) = (−1.00, 0.00, 0.02). Its motion is along (x, y, z) = (−0.02, 0.80, −0.60), with an e of 2.91 C/m² in size and a stiffness at zero field of 24.7 GPa. The static permittivity along that normal is 40.0.", "In a film that its substrate holds in the plane, the transverse coefficient e₃₁,f, which is the charge on its faces for a stretch in the plane, is up to 4.88 C/m² in size, with the film's normal along (x, y, z) = (−0.03, 1.00, 0.00). With that normal, e₃₁,f is −4.88 C/m² for a stretch along (x, y, z) = (1.00, 0.03, 0.07), against −0.54 for one across that. Of the −4.88, −0.19 comes from the electrons with the atoms held, and −4.69 from the atoms' shifts. The harvesting figure e₃₁,f²/ε is up to 42.2 GPa, with the normal along (x, y, z) = (0.85, 0.52, 0.04), where the film's relative permittivity is 63.8.", "In size, the largest longitudinal d is 71.8 pC/N, along (x, y, z) = (0.00, 0.89, 0.45). The largest voltage coefficient g of a plate with electrodes on its faces, which is d over the free crystal's permittivity, both along its normal, is 115 mV m/N, along (x, y, z) = (0.00, 0.76, 0.65). The largest shear coefficient of any cut is 135 pC/N in size, with the field along a, and the shear in a plane that contains the field. The hydrostatic coefficient, which is the polarisation that an equal pressure on all sides gives, is 28.0 pC/N in size. For a field along the polar axis, in whichever sense gives the larger result, the least of the three principal strain coefficients is 6.7 pC/N, so the crystal swells in every direction.", "The remaining notes are on the crystal's structure and ground state.", "Without spin–orbit coupling, a wide gap in r²SCAN of an oxide of Bi is typically within about 10% of the measured edge of absorption."]}, "run_times": {"this_property": ["r²SCAN DFPT Γ-point phonons, permittivity and Born charges with their ground state (10 atoms, 4×4×4 k-mesh, further k-points of its own for the field's response): 15 s on 16 vCPUs (AMD EPYC).", "r²SCAN single point with Berry-phase polarisation, 5 runs (10 atoms, 5×5×5 k-mesh): 8 to 20 s each on 4 vCPUs (AMD EPYC), summing to 71 s.", "Together these used 8.7 vCPU-minutes."]}}